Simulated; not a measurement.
{"material": "amorphous Zn₁₆Te₈₄ oxide", "family": "optical oxide films and glasses", "design": {"base": "Te", "second": "Zn", "second_percent": 16, "third": null, "third_percent": 0, "fourth": null, "fourth_percent": 0}, "nominal_atomic_percent": {"O": 64.79, "Te": 29.58, "Zn": 5.63}, "method": "One cell of this glass, which learned potentials quenched from the melt and DFT then relaxed. One cell's values scatter about the glass's. Springs kept the hot anions from pairing. So fast a quench leaves more disorder than a real glass has, and the composition may really crystallise or unmix. VASP then calculated the cells in r²SCAN+rVV10 at one k-point, without spin. A cell counts as relaxed if no force is over 0.15 eV/Å. A learned potential proposes how the ions follow a strain or a field, and directions in which it slides are pinned. That can leave one cell's modulus a fifth too high. The moduli are Voigt's averages, an upper bound. Neighbours are counted within 1.32 times the cation's usual distance to its three nearest anions, and their means are over the cations. The mean bond length averages each kind of bond's median. The formation energy is from the elements' crystals and molecules, whose runs had their own cutoff and k-meshes, with no correction. The electrons' responses are plain r²SCAN's. The spectrum is of independent electrons on a finer mesh, with the empty bands raised by HSE06's shift. Tauc's line is fitted where α is 30,000 to 200,000 per cm, and no gap is given where it ends well below the cells' lowest transitions. The index is at 633 nm, from ε∞ in a finite field, with that spectrum's dispersion.", "check_against_measurements": {"summary": "Against measurements on dense films and bulk glasses of oxides and oxynitrides, this method's mean error, and its root-mean-square error in a change, were: density 1% low and 5% (45 cases); Young's modulus 18% low and 21% (29 cases); index 1% high and 3% (34 cases); dielectric constant κ 3% low and 37% (76 cases); Tauc gap 13% low and 23% (31 cases, and 1 with no value). Over amorphous materials of all sorts, they were 1% high and 2% for 50 bond lengths, and 1% high and 13% for 53 coordination numbers. No formation energy or thermal conductivity was compared.", "properties": {"density": {"bar": "met", "least_change_taken_as_resolved": "12%"}, "Young's modulus": {"bar": "missed, with an error in a change of 21% (23% among films), against a bar of 11% and 64% for predicting no change", "least_change_taken_as_resolved": "26%"}, "refractive index": {"bar": "missed, with an error in a change of 4.1% among films, against a bar of 3.5% and 19% for predicting no change", "least_change_taken_as_resolved": "7%"}, "dielectric constant κ": {"bar": "missed, with an error in a change of 37% (45% among films), against a bar of 15% and 90% for predicting no change", "least_change_taken_as_resolved": "57%"}, "Tauc gap": {"bar": "missed, with an error in a change of 23%, against a bar of 9% and 39% for predicting no change", "least_change_taken_as_resolved": "26%"}, "mean bond length": {"bar": "missed, with an error in a change of 2.7% among films, against a bar of 2% and 22% for predicting no change", "least_change_taken_as_resolved": "4%"}, "mean coordination number": {"bar": "missed, with an error in a change of 13% (15% among films), against a bar of 10% and 69% for predicting no change", "least_change_taken_as_resolved": "17%"}}}, "atoms_in_the_cell": {"O": 66, "Te": 30, "Zn": 6}, "density_g_per_cm3": 5.589, "youngs_modulus_gpa": 44.707, "mean_coordination": 4.25, "mean_bond_length_angstrom": 1.969, "formation_energy_ev_per_atom": -1.165, "static_dielectric_constant": 22.553, "refractive_index": 2.164, "tauc_gap_ev": 3.83, "bulk_modulus_gpa": 35.361, "shear_modulus_gpa": 17.338, "electronic_dielectric_constant": 4.423, "hse06_gap_between_levels_at_gamma_ev": 3.905, "failures": [], "structure_from_the_learned_potential": {"cubic_cell_side_angstrom": 11.448, "positions_angstrom": {"O": [[11.094, 10.479, 0.361], [4.036, 5.738, 6.022], [0.657, 9.295, 4.585], [8.629, 0.411, 7.453], [1.039, 5.108, 5.401], [8.621, 5.016, 8.268], [9.889, 5.087, 5.885], [10.877, 6.937, 3.627], [10.305, 10.68, 9.423], [6.53, 1.72, 2.606], [10.658, 9.654, 6.777], [10.65, 0.94, 5.628], [8.277, 0.376, 4.746], [3.154, 1.409, 10.215], [4.097, 4.307, 9.931], [1.108, 3.45, 10.577], [6.724, 6.873, 8.146], [9.103, 7.549, 6.881], [7.944, 7.425, 10.823], [7.662, 10.082, 2.82], [4.126, 2.528, 3.683], [6.036, 11.253, 1.099], [6.995, 2.278, 10.583], [7.034, 8.09, 4.574], [8.0, 2.622, 8.365], [8.4, 6.074, 3.893], [4.736, 11.009, 10.475], [5.494, 4.178, 7.592], [3.379, 8.553, 0.373], [1.349, 3.253, 3.331], [8.669, 3.389, 3.378], [0.252, 6.284, 7.779], [2.677, 5.942, 0.051], [0.458, 1.944, 1.262], [1.023, 2.644, 5.975], [2.2, 0.547, 4.038], [8.37, 4.622, 10.864], [11.349, 1.498, 8.238], [0.437, 4.802, 1.317], [4.662, 9.028, 2.987], [0.696, 7.67, 0.158], [1.485, 10.911, 9.243], [9.51, 8.987, 4.664], [8.315, 10.471, 0.065], [10.908, 11.31, 2.977], [6.871, 9.664, 6.869], [4.472, 0.367, 5.673], [6.589, 4.372, 1.566], [3.224, 5.21, 3.533], [4.42, 6.7, 1.806], [10.635, 5.767, 10.312], [6.847, 7.317, 2.026], [1.709, 9.546, 2.055], [5.222, 1.18, 8.25], [3.413, 0.803, 1.493], [2.638, 1.516, 7.768], [6.652, 2.155, 5.912], [9.469, 5.55, 1.502], [8.317, 9.242, 9.108], [9.594, 1.57, 10.277], [2.076, 8.885, 6.934], [2.604, 7.541, 4.448], [5.654, 6.268, 10.942], [11.252, 8.275, 9.285], [2.559, 4.361, 7.803], [4.639, 8.588, 5.705]], "Te": [[9.673, 9.315, 10.707], [6.787, 3.509, 3.22], [0.045, 4.59, 6.956], [11.317, 9.67, 2.109], [0.894, 0.919, 6.669], [7.79, 0.166, 1.738], [7.196, 4.038, 9.445], [10.913, 8.04, 5.606], [4.871, 2.043, 6.566], [2.5, 3.821, 4.729], [8.652, 1.701, 6.012], [4.412, 5.105, 0.294], [10.091, 5.189, 3.494], [0.008, 0.701, 10.069], [2.579, 9.339, 5.19], [4.132, 5.405, 8.036], [6.114, 9.736, 5.181], [10.241, 4.369, 0.141], [3.528, 0.036, 8.855], [8.063, 6.014, 6.752], [6.768, 8.133, 9.563], [0.759, 6.738, 9.759], [4.004, 0.659, 3.488], [4.319, 6.652, 4.362], [1.656, 3.349, 0.998], [7.964, 0.976, 9.43], [5.192, 8.454, 1.304], [2.173, 7.445, 1.366], [4.772, 1.113, 0.165], [8.307, 7.986, 3.121]], "Zn": [[7.469, 5.955, 0.693], [0.736, 1.34, 3.085], [2.538, 3.073, 9.289], [9.981, 10.853, 4.671], [0.643, 9.573, 8.107], [8.767, 9.777, 7.236]]}}, "structure_relaxed_by_dft": {"cubic_cell_side_angstrom": 11.617, "positions_angstrom": {"O": [[11.228, 10.599, 0.371], [4.115, 5.831, 6.182], [0.674, 9.472, 4.794], [8.714, 0.417, 7.586], [1.028, 5.15, 5.496], [8.762, 5.077, 8.388], [10.048, 5.235, 6.036], [11.081, 7.072, 3.475], [10.434, 10.83, 9.576], [6.664, 1.752, 2.635], [10.803, 9.717, 6.981], [10.767, 0.857, 5.83], [8.432, 0.371, 4.83], [3.189, 1.444, 10.375], [4.127, 4.391, 10.116], [1.111, 3.491, 10.692], [6.925, 6.966, 8.247], [9.241, 7.663, 6.964], [8.012, 7.556, 10.953], [7.758, 10.293, 2.833], [4.166, 2.542, 3.786], [6.148, 11.458, 1.055], [7.154, 2.38, 10.72], [7.145, 8.218, 4.62], [8.115, 2.685, 8.494], [8.604, 6.23, 3.896], [4.772, 11.212, 10.624], [5.568, 4.228, 7.772], [3.397, 8.648, 0.465], [1.393, 3.286, 3.381], [8.815, 3.475, 3.332], [0.271, 6.368, 7.907], [2.728, 6.033, 0.089], [0.483, 1.983, 1.25], [0.996, 2.642, 6.068], [2.29, 0.494, 4.01], [8.503, 4.755, 10.977], [11.51, 1.504, 8.369], [0.393, 4.835, 1.28], [4.729, 9.143, 3.018], [0.727, 7.72, 0.179], [1.429, 11.114, 9.344], [9.693, 9.161, 4.732], [8.443, 10.651, 0.03], [11.159, 11.449, 3.001], [6.999, 9.765, 6.923], [4.522, 0.372, 5.749], [6.738, 4.42, 1.554], [3.216, 5.305, 3.693], [4.505, 6.768, 1.822], [10.794, 5.874, 10.472], [6.98, 7.424, 2.051], [1.622, 9.563, 2.085], [5.232, 1.152, 8.357], [3.54, 0.839, 1.51], [2.644, 1.539, 7.908], [6.763, 2.06, 6.085], [9.601, 5.626, 1.464], [8.42, 9.384, 9.23], [9.739, 1.59, 10.359], [2.145, 9.071, 7.084], [2.614, 7.661, 4.633], [5.733, 6.306, 11.116], [11.483, 8.382, 9.465], [2.649, 4.417, 7.943], [4.732, 8.713, 5.792]], "Te": [[9.749, 9.509, 10.856], [6.958, 3.567, 3.202], [0.021, 4.709, 7.055], [11.414, 9.797, 2.099], [0.879, 0.945, 6.789], [7.864, 0.201, 1.769], [7.332, 4.116, 9.566], [11.013, 8.232, 5.748], [4.96, 2.01, 6.652], [2.472, 3.855, 4.804], [8.775, 1.66, 6.126], [4.462, 5.19, 0.309], [10.293, 5.381, 3.407], [11.599, 0.682, 10.161], [2.575, 9.475, 5.321], [4.211, 5.439, 8.217], [6.199, 9.826, 5.26], [10.348, 4.468, 0.089], [3.543, 0.099, 9.011], [8.26, 6.084, 6.863], [6.894, 8.236, 9.641], [0.761, 6.831, 9.936], [4.099, 0.692, 3.536], [4.298, 6.728, 4.542], [1.631, 3.409, 0.926], [8.082, 1.065, 9.579], [5.222, 8.524, 1.354], [2.183, 7.52, 1.404], [4.853, 1.117, 0.153], [8.384, 8.1, 3.162]], "Zn": [[7.525, 6.064, 0.66], [0.88, 1.31, 3.01], [2.574, 3.12, 9.414], [10.151, 11.057, 4.646], [0.69, 9.666, 8.269], [8.88, 9.97, 7.37]]}}, "run_times": ["melt and quench on the learned potential PET-MAD-S 1.6 (with VASP's single points, to correct its pressure), 6 runs (99 to 102 atoms): 4,516 to 4,943 s each on 4 vCPUs (Intel Xeon).", "r²SCAN+rVV10 relaxation in VASP, 6 runs (99 to 102 atoms): 1,052 to 3,994 s each on 16 vCPUs (AMD EPYC, Intel Xeon).", "r²SCAN response to a field in VASP, 4 runs (99 to 102 atoms): 957 to 2,311 s each on 16 vCPUs (AMD EPYC).", "r²SCAN+rVV10 force constants in VASP, 4 runs (99 to 102 atoms): 1,146 to 1,931 s each on 16 vCPUs (AMD EPYC, Intel Xeon).", "r²SCAN+rVV10 elastic constants in VASP, 6 runs (99 to 102 atoms): 1,947 to 3,369 s each on 16 vCPUs (AMD EPYC, Intel Xeon).", "HSE06 levels in VASP, 4 runs (99 to 102 atoms): 275 to 379 s each on 16 vCPUs (AMD EPYC, Intel Xeon).", "r²SCAN optical spectrum in VASP, 4 runs (99 to 102 atoms): 675 to 1,034 s each on 16 vCPUs (AMD EPYC, Intel Xeon)."]}